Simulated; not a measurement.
{"formula": "Cu2GaAlS4", "space_group": "I-42m", "property": "Raman spectrum", "method": {"name": "harmonic modes at Γ, from force constants, Born charges and Raman tensors by perturbation theory in r²SCAN, with Placzek's formula for a powder's areas at 532 nm and 300 K, off resonance", "program": "The DFT code, with our own scripts for the modes, their symmetries and their areas", "known_error": "In our tests on 40 insulators, half of 110 measured Raman lines were met within 1.4%, and nine in ten within 7%; the line of largest area was the one that is measured strongest in 8 of 10 crystals (whose spectra we took from memory), and no efficiency was set against a measured one."}, "notes": ["Strongest means of largest area. Widths aren't calculated, and a narrow line may stand taller.", "Only a few kinds of bond are examined in naming a mode's motion, so it may also stretch others.", "Copper's filled 3d levels lie too high in r²SCAN, which often makes the gap far too narrow, so the electrons' response may be several times too large.", "Stability away from Γ wasn't calculated.", "The remaining notes are on the crystal's structure and ground state.", "r²SCAN puts Cu's and Ag's filled d levels too high, so such a compound's gap is typically 0.6 to 1.1 eV too narrow, and can close."], "caution": "Some of these results are doubtful; see the notes after them.", "structure": {"cell": {"a": 5.249, "c": 10.704}, "sites": [["Cu", "4d", 0, 0.5, 0.25], ["Ga", "2a", 0, 0, 0], ["Al", "2b", 0, 0, 0.5], ["S", "8i", 0.2478, 0.2478, 0.3749]], "relaxed_in": "r²SCAN", "starting_structure": "a calculated one from the Alexandria database"}, "values": {"lines_allowed_by_symmetry": 14, "strongest_line_cm-1": 331, "strongest_line_percent_of_area": 47, "strongest_line_efficiency_1e-9_per_cm_per_sr": 2200, "total_efficiency_1e-9_per_cm_per_sr": 4800, "lines": [{"frequency_cm-1": 92, "symmetry": "B1", "area_percent_of_strongest": "<1", "kinetic_energy_and_motion": "Cu 90%"}, {"frequency_cm-1": 93, "symmetry": "E", "area_percent_of_strongest": "<1", "kinetic_energy_and_motion": "Cu 44%, Ga 31%, S 18%"}, {"frequency_cm-1": 113, "symmetry": "E", "area_percent_of_strongest": "<1", "kinetic_energy_and_motion": "Cu 85%"}, {"frequency_cm-1": 138, "symmetry": "B2", "area_percent_of_strongest": "<1", "kinetic_energy_and_motion": "Ga 54%, S 19%, Al 17%"}, {"frequency_cm-1": 179, "symmetry": "B2", "area_percent_of_strongest": 3, "kinetic_energy_and_motion": "Cu 54%, S 29%, Al 16%; stretches Cu–S"}, {"frequency_cm-1": 218, "symmetry": "E", "area_percent_of_strongest": 16, "kinetic_energy_and_motion": "S 38%, Ga 28%, Al 18%"}, {"frequency_cm-1": 262, "symmetry": "E", "area_percent_of_strongest": 59, "kinetic_energy_and_motion": "S 77%, Cu 18%; stretches Cu–S"}, {"frequency_cm-1": 324, "symmetry": "B1", "area_percent_of_strongest": "<1", "kinetic_energy_and_motion": "S 90%; stretches Cu–S"}, {"frequency_cm-1": 331, "symmetry": "A1", "area_percent_of_strongest": 100, "kinetic_energy_and_motion": "S 100%"}, {"frequency_cm-1": 333, "symmetry": "E", "area_percent_of_strongest": 13, "kinetic_energy_and_motion": "S 78%, Ga 20%"}, {"frequency_cm-1": 346, "symmetry": "A1", "area_percent_of_strongest": 20, "kinetic_energy_and_motion": "S 100%"}, {"frequency_cm-1": 353, "symmetry": "B2", "area_percent_of_strongest": 1, "kinetic_energy_and_motion": "S 74%, Ga 24%"}, {"frequency_cm-1": 416, "symmetry": "E", "area_percent_of_strongest": "<1", "kinetic_energy_and_motion": "Al 58%, S 42%; stretches Al–S"}, {"frequency_cm-1": 447, "symmetry": "B2", "area_percent_of_strongest": "<1", "kinetic_energy_and_motion": "Al 57%, S 42%; stretches Al–S"}], "optical_modes_by_where_symmetry_allows_them": {"Raman": "2A1 + 2B1", "Raman and infrared": "4B2 + 6E", "neither Raman nor infrared": "A2"}, "mean_electronic_permittivity": 6.59}, "ground_state": {"method": "r²SCAN", "program": "dft", "energy_above_hull_meV_per_atom": 13, "magnetic_order": "none"}, "notes_on_the_results": {"notes": ["In the vibration at 331 cm⁻¹, with the largest move of an atom taken as 0.1 Å, the first-order changes of length include +0.02 Å for Al–S (2.28 Å long), +0.04 Å for Cu–S (2.29 Å long) and −0.10 Å for Ga–S (2.30 Å long).", "With a least direct gap of only 1.31 eV in r²SCAN, the Raman strengths are rough, and in our test a gap of 1.2 eV gave ZnO the wrong strongest line. They grow fast as a gap narrows, so any error in the gap shows in them, and a laser of 2.33 eV that is near the real gap, or above it, gives other strengths, by resonance.", "Polar modes are given at their transverse frequencies, with only the Raman area that is scattered within about 15 cm⁻¹ of those. Their longitudinal and oblique waves scatter at other frequencies, up to 467 cm⁻¹, and are left out of the lines, the total and the shares.", "The remaining notes are on the crystal's structure and ground state.", "Another structure of this formula, one from the Materials Project in space group I-4, lies 11 meV per atom below the crystal."]}, "run_times": {"this_property": ["r²SCAN DFPT Γ-point phonons, permittivity and Born charges with their ground state (8 atoms, 147 k-points, further k-points of its own for the field's response): 28 s on 16 vCPUs (AMD EPYC).", "r²SCAN DFPT Raman tensors and χ⁽²⁾ with their ground state (8 atoms, 5×5×5 k-mesh, 8×8×8 k-mesh for the density and further k-points of its own for the field's response): 2.6 min on 16 vCPUs (AMD EPYC).", "Together these used 49 vCPU-minutes."]}}